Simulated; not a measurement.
{"film": "amorphous In–Ga–Zn oxide (In:Ga:Zn = 2:1:1)", "defect": "one H in an oxygen vacancy", "method": "Plane-wave PAW DFT in VASP 6.6.1, with the potentials In_d, Ga_d_GW, Zn, O and H, at 450 eV, in a periodic amorphous cell of about 72 metal atoms, made self-consistent at the one k-point (¼, ¼, ¼). Each run begins with a rough one in PBEsol, which in a charged cell gives a BRMIX warning, as it starts from neutral atoms. Every run is a single point at a structure that r²SCAN relaxed in our DFT code, in a cell that a learned potential had quenched. A defect's structure is a minimum from a search about one site. It needn't be the lowest there, nor its charge the stable one. The cell has one defect for about 100 O, and a uniform background cancels any charge. Its O are matched to the perfect film's by the least movement, which also names any vacant site, and a distance from the defect is from the nearest of that site and its H. r²SCAN and LAK are meta-GGAs, and HSE06 is a screened hybrid. A quadrupole coupling, as NMR sees it, is C_Q = eQV_zz/h, where V_zz is the largest principal value in size of the electric field gradient at the nucleus, with the atoms at rest and no spin. η is that tensor's asymmetry, from 0 to 1, and near 1 the sign of C_Q means little. Q is 2.85783 for ²H, −25.58 for ¹⁷O, 772 for ¹¹⁵In, 107 for ⁷¹Ga and 122 for ⁶⁷Zn, in mb (Pyykkö, Mol. Phys. 116, 1328, 2018), the last good to 8%. The cores are frozen, so their polarisation is left out. The atoms described are any H, any hydroxyl's O, the nearest metal to any H on metal and, where electrons are trapped, the nearby metal or pair of metals whose spheres gain most s electrons in r²SCAN. Beside an H, those must also match the metals that hold the electrons in our DFT code. If that leaves no O or no metal, the most changed one is added, which is that within 4 Å whose 1s level the defect moves most, up or down. In, Ga and Zn count as bonded to O within 2.65, 2.35 and 2.5 Å, and to H within 2.45, 2.2 and 2.25, and H to O within 1.3.", "film's_making": "The film is modelled by 8 cubic, periodic and stoichiometric cells of 171 atoms, with no surface and no hydrogen of their own. A learned potential cooled each from a melt, at 10 K/ps from 1,900 to 700 K, at no pressure. r²SCAN relaxed the cells to zero pressure, though a cube keeps a shear stress of about 1 GPa, and aged them: it put a vacancy (neutral, and +2) or a proton at each O, or a hydride beside each metal atom, relaxed, undid that and relaxed again, and kept any form that was over 0.04 eV lower with no O–O or metal–metal bond. A wider search can still find lower ones. A sputtered or ALD film isn't made so, and its structure may differ.", "known_errors": "Against PySCF's r²SCAN with all electrons in 11 small molecules, the gradients at In, Ga and Zn were on average 10 to 12% too small with the usual potentials, and 2 to 4% with semicore ones, which free the next s and p shells. With either they were about 4% too small at O, and 3% too large at H. In four cells of amorphous InGaZnO₄, semicore potentials raised In's by 10%, Ga's by 9% and Zn's by 4%. No value here is corrected for that. In five defects' cells with the usual potentials, a cutoff of 600 eV or four k-points moved an element's in r²SCAN by under 1% on average. No larger cell was tried, and no second code has repeated a film.", "lab_check": "Against seven measured couplings of Zn, Ga and O in crystalline oxides and hydroxides, r²SCAN's median miss was 20%, which misses our bar of 15%, LAK's 20% and HSE06's 18%. r²SCAN's were 20 to 26% too small at three Ga, 43% at the one Zn, and up to 17% too large at three O. With semicore potentials, which we tried afterwards, its median miss was 18%. We found none at In or H, or in a film.", "series": "Quadrupole couplings: single H atoms in oxygen vacancies in amorphous In–Ga–Zn oxide (In:Ga:Zn = 2:1:1)", "cell": {"name": "cell 3, site 140", "atoms_with_no_defect": "In36 Ga18 Zn18 O99", "side_Å": 13.0, "film's_density_g/cm³": 6.1}, "charge": "−1", "hydrogen_is": "H on metal", "metals_about_the_vacant_site_in_the_perfect_film": "GaZn2", "atoms_within_4_Å_of_the_defect_or_described_below,_by_their_numbers_in_this_cell,_xyz_in_Å": "the vacant site: 2.93 0.75 0.40; H 170: 0.00 0.00 0.00; Ga 38: -0.63 -0.43 -1.33; Zn 67: 1.59 1.57 0.42; Ga 36: 3.86 1.38 -0.71; O 143: 1.47 -0.03 1.56; Zn 57: 2.65 -1.34 0.85; Zn 56: 4.09 2.70 1.60; Zn 60: 0.10 -1.18 2.38; O 126: 4.18 -0.04 -1.90; O 99: -1.17 0.98 -2.35; O 120: 5.46 1.96 0.31; O 129: -2.26 -1.41 -0.91; O 151: 3.64 1.62 3.08; O 132: 0.13 -1.84 -2.30; O 142: 4.19 -1.37 2.12; O 108: 0.55 2.91 -0.56; O 152: 1.05 2.63 2.16; Ga 39: -0.96 2.69 -1.54; O 78: 3.87 2.77 -2.04; In 21: 1.71 0.97 3.49; Ga 43: 4.52 0.02 3.28; O 131: 3.17 -2.48 -0.60; O 79: -1.33 -2.34 2.14; Zn 55: -2.76 -1.75 1.05; O 102: 3.16 4.18 0.43; O 155: 1.55 -2.66 1.99; Zn 54: -1.33 -3.11 -1.60; O 109: -0.32 0.31 3.72; In 8: 5.16 -1.76 -1.36; O 167: -2.02 2.31 2.23; O 168: 6.38 -1.03 0.18", "about_this_form": ["This form is a minimum in r²SCAN, but not in HSE06. Relaxing it in HSE06 in our DFT code led to another structure, with a move of 0.6 Å. All values here, HSE06's included, are at r²SCAN's structure.", "A wider search in r²SCAN has since found a lower form at this site and charge.", "In r²SCAN this form's highest filled level lies over the conduction edge or within 0.3 eV of it, so in a larger cell the band may take its electrons.", "Its H is bonded as at charge +1, and metals nearby trap the two further electrons. Except in Ga-rich films with no In, such forms nearly always lie over their site's form at +1 in HSE06, even with the Fermi level at the conduction edge."], "nuclei": [{"nucleus": "²H of atom 170", "is": "an H on metal", "neighbours_(and_how_many_O_each_metal_has)": "Ga at 1.53 Å (3 O); nearest O at 2.14 and 2.80 Å", "C_Q_MHz": {"r²SCAN": 0.08, "LAK": 0.083, "HSE06": 0.079}, "η": {"r²SCAN": 0.11, "LAK": 0.11, "HSE06": 0.12}}, {"nucleus": "¹⁷O of atom 143", "is": "the most changed O within 4 Å", "neighbours_(and_how_many_O_each_metal_has)": "Zn at 1.90 Å (4 O), Zn at 1.96 Å (4 O), Zn at 1.97 Å (3 O), In at 2.19 Å (6 O); H at 2.14 Å", "from_the_defect_Å": 2.02, "in_the_perfect_film": "Ga at 1.81 Å (4 O), Zn at 1.93 Å (4 O), Zn at 1.98 Å (4 O)", "moved_from_there_Å": 1.72, "in_the_perfect_film_in_r²SCAN": {"C_Q_MHz": 4.23, "η": 0.99}, "C_Q_MHz": {"r²SCAN": 2.78, "LAK": 2.64, "HSE06": 2.73}, "η": {"r²SCAN": 0.71, "LAK": 0.69, "HSE06": 0.67}}, {"nucleus": "⁷¹Ga of atom 38", "is": "the nearest metal to an H on metal", "neighbours": "O at 1.83, 1.87 and 1.95 Å; H at 1.53 Å; nearest metal Zn at 2.78 Å", "from_the_defect_Å": 1.53, "in_the_perfect_film": "O at 1.81, 1.83, 1.88 and 1.94 Å; nearest metal Zn at 2.76 Å", "moved_from_there_Å": 0.13, "in_the_perfect_film_in_r²SCAN": {"C_Q_MHz": 19.7, "η": 0.54}, "C_Q_MHz": {"r²SCAN": 27.8, "LAK": 27.9, "HSE06": 28.9}, "η": {"r²SCAN": 0.97, "LAK": 0.97, "HSE06": 0.96}}, {"nucleus": "⁷¹Ga of atom 36", "is": "a metal with a share of the trapped electrons", "neighbours": "O at 1.88, 1.92 and 1.99 Å; nearest metal Zn at 2.55 Å", "from_the_defect_Å": 1.58, "in_the_perfect_film": "O at 1.82, 1.84, 1.87 and 1.88 Å; nearest metal Zn at 2.78 Å", "moved_from_there_Å": 0.4, "s_electrons_gained_in_r²SCAN": 0.13, "in_the_perfect_film_in_r²SCAN": {"C_Q_MHz": 17.9, "η": 0.37}, "C_Q_MHz": {"r²SCAN": -19.1, "LAK": -20.8, "HSE06": -21.0}, "η": {"r²SCAN": 0.83, "LAK": 0.77, "HSE06": 0.77}}], "other_atoms_within_4_Å": {"columns": "the atom (and its neighbours), its distance from the defect in Å, C_Q in MHz in the perfect film in r²SCAN, the same here in r²SCAN, LAK and HSE06, and η here in r²SCAN", "rows": ["Zn 67 (3 O, was 4 O) 1.57 -17.2 29.3 30.3 30.8 0.67", "Zn 57 (4 O) 2.15 -19.6 -27.5 -27.8 -29.0 0.46", "Zn 56 (4 O, was 5 O) 2.57 -23.7 -20.4 -20.6 -20.8 0.51", "Zn 60 (4 O) 2.65 20.1 39.8 40.6 40.4 0.70", "O 126 (In2Ga) 2.74 6.16 6.17 5.76 6.48 0.36", "O 99 (InGa2) 2.80 5.69 5.28 4.90 5.53 0.18", "O 120 (InGaZn2) 2.81 3.85 3.94 3.68 4.00 0.65", "O 129 (Ga2Zn2) 2.82 -2.09 2.00 1.86 2.10 0.78", "O 151 (InGaZn) 2.91 4.45 4.34 4.08 4.52 0.59", "O 132 (InGaZn2) 2.95 -2.48 2.64 2.44 2.83 0.62", "O 142 (In2GaZn) 3.01 2.28 2.75 2.61 2.81 0.60", "O 108 (InGaZn) 3.01 -3.55 4.12 3.78 4.28 0.86", "O 152 (In3Zn) 3.19 4.27 4.79 4.43 5.07 0.40", "Ga 39 (4 O) 3.25 8.2 9.8 9.8 10.3 0.92", "O 78 (Ga3) 3.30 4.23 4.36 4.01 4.52 0.58", "In 21 (6 O, was 5 O) 3.33 292 -171 -169 -178 0.94", "Ga 43 (5 O) 3.37 13.9 14.0 14.2 14.5 0.45", "O 131 (In2Zn2) 3.39 2.20 2.09 2.04 2.05 0.54", "O 79 (InZn2) 3.44 4.09 4.65 4.37 4.85 0.52", "Zn 55 (4 O) 3.44 -11.4 -10.4 -10.5 -10.9 0.15", "O 102 (InGa2Zn) 3.44 3.43 3.73 3.66 3.87 0.93", "O 155 (InGaZn2) 3.67 2.90 -3.51 -3.40 -3.68 0.48", "Zn 54 (4 O) 3.74 20.9 21.1 21.6 21.5 0.89", "O 109 (In3Zn, was In2Zn) 3.75 2.13 -0.81 -0.79 -0.90 0.29", "In 8 (5 O) 3.78 239 236 234 249 0.67", "O 167 (In2Ga) 3.79 4.91 4.98 4.55 5.24 0.69", "O 168 (In3) 3.89 5.31 5.41 5.00 5.70 0.45"]}, "run_times": ["r²SCAN ground state, with core levels and field gradients, in VASP, 2 runs (171 atoms): 623 to 816 s each on 16 vCPUs (AMD EPYC, Intel Xeon).", "LAK ground state, with core levels and field gradients, in VASP (171 atoms): 621 s on 16 vCPUs (AMD EPYC).", "HSE06 ground state, with core levels and field gradients, in VASP (171 atoms): 3,295 s on 16 vCPUs (Intel Xeon)."]}